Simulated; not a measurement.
{"formula": "V3FeAs4", "space_group": "Pm", "property": "magnetic moments under pressure", "method": {"name": "r²SCAN, from cells of slightly less and more volume with the shape and atoms relaxed, at 0 K", "program": "dft", "known_error": "In our tests of r²SCAN on three strongly magnetic metals, the net moment's fall with pressure was within 12% of the measured one in two of them, but three times too small in YFe₂, and in 29 crystals whose d ln m/d ln V was 1 or more, another meta-GGA found no magnetic order in half, and typically differed by a factor of two in the rest."}, "notes": ["r²SCAN can give V, Cr or Mn moments that are too large, or that the real metal lacks, and may then make it far too soft. In one test, on ten metals in which a third or more of the atoms were of those elements and had at least 1 μB, three bulk moduli were 24 to 43% below the measured ones, and the rest within 18%.", "The remaining notes are on the crystal's structure and ground state.", "r²SCAN puts the magnetic metals Cr, Fe and Co too low in energy beside many of their compounds, so one that has been made can seem unstable, most of all where that element is among its competing phases.", "r²SCAN can give a metal moments that are too large, or that the real one lacks, and can choose the wrong order.", "r²SCAN's large moments on V made several metals' volumes over 5% too large in our tests."], "caution": "The crystal's structure or ground state is in some doubt; see the notes after the results.", "structure": {"cell": {"a": 5.72, "b": 3.493, "c": 6.386, "beta": 90.27}, "sites": [["V", "1a", 0, 0, 0], ["V", "1a", 0.5021, 0, 0.0697], ["V", "1b", 0.5083, 0.5, 0.4928], ["Fe", "1b", 0.0098, 0.5, 0.5744], ["As", "1a", 0.2814, 0, 0.7002], ["As", "1a", 0.8, 0, 0.3624], ["As", "1b", 0.2152, 0.5, 0.2107], ["As", "1b", 0.7175, 0.5, 0.8531]], "relaxed_in": "r²SCAN", "starting_structure": "a calculated one from the Open Quantum Materials Database"}, "values": {"log_moment_slope_with_log_volume": 1.19, "hydrostatic_bulk_modulus_GPa": 95.0}, "ground_state": {"method": "r²SCAN", "program": "dft", "energy_above_hull_meV_per_atom": 38, "magnetic_order": "antiferromagnetic"}, "notes_on_the_results": {"notes": ["With 2% less and more volume (steps of 0.02 in ln V), and the shape and atoms relaxed, in the same magnetic order, the pressure changes by +1.97 and −1.83 GPa, which is a bulk modulus of 95.0 GPa. Each 1% of volume changes a by 0.19%, b by 0.52% and c by 0.30%, and the angles too.", "The integral of the spin density's size, which is 1.11 μB per atom, changes by −2.46% when squeezed and by +2.31% when stretched, so d ln m/d ln V is 1.19.", "The remaining notes are on the crystal's structure and ground state.", "In its magnetic order, a distortion strains the crystal by up to 0.3% and shifts atoms by up to 0.03 Å, which is averaged out in the structure that is given."]}, "run_times": {"this_property": ["r²SCAN relaxation in a fixed cell, 9 runs (16 atoms, 360 k-points, spin-polarised): from 3.0 min (2 steps) to 5.6 min (5 steps) on 16 vCPUs (Intel Xeon), summing to 37 min."]}}